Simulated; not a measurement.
{"formula": "YCuHfS4", "space_group": "Imma", "property": "spin–orbit splittings at the band edges", "method": {"name": "r²SCAN with spin–orbit coupling", "program": "dft", "known_error": "In our tests on 11 semiconductors with no atom heavier than tellurium, r²SCAN's split-off energies were typically 5% under the measured ones (in Carrier and Wei, arXiv:cond-mat/0403409), while its gaps are usually too narrow, and its spin splittings have had only one test against measurement (Sakano et al., arXiv:1205.3005)."}, "notes": ["The bands, and so the gap, were made self-consistent with spin–orbit coupling, with no atom moved.", "The crystal has an inversion, which with time reversal keeps every level twofold, so no band's spins are split.", "The remaining notes are on the crystal's structure and ground state.", "r²SCAN puts Cu's and Ag's filled d levels too high, so such a compound's gap is typically 0.6 to 1.1 eV too narrow, and can close."], "structure": {"cell": {"a": 7.431, "b": 7.594, "c": 10.681}, "sites": [["Y", "4a", 0, 0, 0], ["Cu", "4e", 0, 0.25, 0.6212], ["Hf", "4c", 0.25, 0.25, 0.25], ["S", "8h", 0, 0.0138, 0.2552], ["S", "8i", 0.244, 0.25, 0.4873]], "relaxed_in": "r²SCAN", "starting_structure": "a calculated one from the Alexandria database"}, "values": {"r²SCAN_gap_without_the_coupling_eV": 0.27, "r²SCAN_gap_with_the_coupling_eV": 0.27, "valence_top_at": "Γ", "conduction_bottom_at": "Γ", "valence_spin_splitting_meV": 0, "valence_spin_splitting_coefficient_α_eV_Å": 0, "conduction_spin_splitting_meV": 0, "conduction_spin_splitting_coefficient_α_eV_Å": 0}, "ground_state": {"method": "r²SCAN", "program": "dft", "energy_above_hull_meV_per_atom": 10, "magnetic_order": "none"}, "notes_on_the_results": {"notes": ["Without the coupling, the valence edge at Γ has three levels within 189 meV. With it, the second pair of levels there lies 124 meV lower than the first, and the third 187 meV lower. The closest fit to one threefold level has a split-off energy of under 1 meV. That doesn't count as a value, since unrelated levels can fit so small an energy by chance.", "Without the coupling, the conduction edge isn't a threefold level that lies clear of the other bands, so it gets no split-off energy."]}, "run_times": {"this_property": ["r²SCAN+SOC single point with band energies (14 atoms, 48 k-points, with a search for the band edges over many further k-points): 20 s on 16 vCPUs (AMD EPYC)."]}}